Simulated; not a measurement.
{"film": "NiSi", "face": "NiSi(111)", "precursor": "Ni(tmeda)Cl2", "co_reactants": ["Si2Cl6", "H2"], "abbreviations": {"tmeda": "tetramethylethylenediamine, C6H16N2"}, "about": "A calculated cycle of thermal atomic layer deposition (ALD), in growth on one face of the film itself, so it says nothing of nucleation on another material. Its values are calculated, and use a measurement only where they say so. The precursor and the process may never have been tried, and volatility wasn't calculated. * marks an adsorbed species, (g) a gas and (s) a solid. Formulas show which atoms are joined, and no multiple bonds.", "caveat": "In rev-vdW-DF2's tests of this slab with Cl, CO and an adatom, a finer k-mesh than the energies' moved an energy of adsorption by up to 0.01 eV (0.8%), a wider cell (where the site was the same) by 0.009 eV (0.7%), and more held layers by 0.03 eV (2.3%), where the percentages are of those energies' mean size.", "series": ["Thermal ALD on NiSi(111) with Si2Cl6 and then H2, in which the metal's precursor changes", "Thermal ALD on NiSi(111) from Ni(tmeda)Cl2, in which the co-reactant changes", "Thermal ALD from Ni(tmeda)Cl2 and Si2Cl6 and then H2, in which the film or its face changes"], "conditions": "Ni(tmeda)Cl2 at 10 Pa for 2 s, then Si2Cl6 at 100 Pa for 10 s, then H2 at 100 Pa for 10 s, each followed by 5 s in vacuum.", "method": {"slab": "The slab was cut from the crystal at rev-vdW-DF2's lattice (a = 5.156, b = 3.364, c = 5.600 Å), and is 8.2 Å thick, with its lowest 57% of atoms held and Ni and Si outermost. In rev-vdW-DF2 it had the lowest surface energy, by only 1 to 3%, of 39 endings of 9 low-index faces that aren't polar, each in its smallest cell, at chemical potentials midway between those of the film's equilibria with its two neighbouring solids.", "dft": "Plane-wave PAW DFT in our DFT code. Each adsorbed fragment and each step was calculated alone on a slab about 11 to 14 Å wide. Learned potentials proposed poses and paths, and rev-vdW-DF2 gave the structures and the adsorbates' harmonic vibrations. r²SCAN+rVV10, optB88-vdW and RPBE are single points on those. optB88-vdW is close kin to rev-vdW-DF2, so their agreement shows little. RPBE has no dispersion, and can leave a molecule unbound on those structures, which acts as a false barrier to its landing, so its kinetics means little for bulky precursors.", "network": "The steps were listed by rule: the loss of each ligand, the scissions of small fragments, chosen transfers of H and of ligands, and the ways to volatile products. A step outside that list may be faster. A metal complex or silane that any of our cycles doses is taken only in the pose in which it lands, even where a step makes it on the face. Some have a form that is lower by 0.2 to about 2 eV, so such a step can be far too slow. A larger ligand breaks down only by the one or two routes that a rough search with the learned potential PET-MAD found easiest, and takes H in one order. That choice matters: for one Ru precursor, adding other cycles' carbon fragments cut the growth 7 to 600 times, and the precursor's own deposition thousands of times.", "rates": "Harmonic transition-state theory, on the adsorbates' own modes less a saddle's lowest, with those under 50 cm⁻¹ raised to that, and ideal gases with their full entropy. There's no tunnelling, and equivalent paths count once. Diffusion and a molecule's landing in its adsorbed state are assumed to have no barrier. An atom joins or leaves a solid, with no barrier, as a bare adatom. On a flat face a lone one usually lies well above the solid, so the last ligand may leave more easily at a real step or island. A metal atom can also do so with one of the face's O, as at a kink, and in a further run with one halogen. Either can give etching, which may or may not be real. Where DFT's layers of a compound film's own elements, or of Al or Zn, gather into islands, atoms also pass straight between those and the solids, which can speed etching as well as growth, though a step's values are a lone adatom's. Other atoms first have to leave theirs.", "simulation": "Our own mean-field rate equations, with 15 sites a nm² and nothing fitted to measurements, ran from the clean face for up to 100 cycles. Residues can go on building up for thousands, so even a growth that isn't marked as still changing may later fall, or stop. By-products never return, one with a metal, Si or B but no C or H leaves no faster than its vapour pressure in that functional allows (where it isn't also a reactant, and the calculated solids and 100 Pa of O2 can make it up; RPBE's is often many powers of ten above the others', and can give false etching), and the face keeps its structure. In a cycle, residues stay on top and block the face, and a solid that their chemical potentials favour is only noted. The precursor was also run by itself, on the steps that all its cycles on this face share, and once more with its metal's carbides, nitrides, oxides and phosphides free to grow and one atomic layer of the film within reach. Any carbon of its own can also become graphite, with no barrier, in a third such run, and in no other. In those three its own O, and its N except on a nitride, are crowded as its other fragments are. No other solid has a surface of its own, so the model can miss the growth of an oxide that ends a real window. The cycles ended sooner only where they repeated exactly, or were very slow to integrate. Any others are marked as still changing if their deposit varied by over 5% plus 0.005 atoms a nm² in the last 30, unless they swing. A swing's mean can depend on the time steps. The metal and each calculated compound of the film's two elements can grow, with no barrier to nucleation or to mixing, though a bare metal atom reaches a compound only through its pure solid, and one atomic layer of the earlier film can react in each cycle, or in the whole of a reactant's run by itself. Many windows rest on that depth. Si or B that nothing takes up stays adsorbed, so its dose limits itself by assumption. Bare foreign adatoms that are under 1e-20 a site name no solid, unless the face also holds islands of them, or bare carbon chains.", "crowding": "A fragment's binding weakens as in DFT's layers of it, or of one with the same two or more atoms other than H, and steeply beyond the densest, which a small cell can make too sharp for a large ligand. Any other, and NH3, is raised by the layer's spreading pressure times its van der Waals footprint, and if it's volatile by at most its binding. Any attraction in DFT's layers is left out, unless single atoms gather into islands. A gas with a calculated vapour pressure counts as volatile above 1e-4 Pa, a sharp switch that can itself start or stop the growth. Only this cycle's own layers lend their curves, so another cycle on this face may crowd the same fragment differently. A molecule that may lie on top of the layer takes almost no room, so one that evaporates slowly can pile up past a layer. A metal complex's saddle is raised as its reactants are, and any other by the mean of its two sides. There are no hydrogen bonds between unlike species, so NH3 and H2O are hindered too much. In 5678 of our rev-vdW-DF2 calculations of a fragment or a saddle in a layer of another, made after this rule was chosen, the mean rise was 0.52 eV, and 0.80 eV by this rule, whose mean error was 0.50 eV (77% of the rises' mean size). 40% of those layers were of O, CO, Cl or F, and 75% on pure metals. A full layer can jam, since a step's products need their whole size in it, which can give a false lack of growth. Growth can be very sensitive to those sizes: making one residue 7% smaller cut one cycle's a hundredfold, and giving fragments that differ only in H their own sizes, in place of one, moved some onsets by over 200 K, in several functionals alike. The model also assumes that H crowds only H, that bare metal atoms crowd only each other, that a co-reactant's own O, N, halogen, Si, B, Al or Zn species crowd only each other (but for O beside a halide or oxide precursor), and that all the rest crowd each other. In DFT's layers those groups do crowd each other. The assumption stands in for a real layer's defects and for reactions on top of it, so the groups' amounts can add up to more than a real face holds. One further run has a single group. Where a layer was calculated in two cells, and its lone fragment binds more strongly in the wider one than in the narrower, that gain is left out, as is any smaller repulsion."}, "checks_against_measurements": ["This model missed our pass mark against published processes (70% of each outcome right, and temperatures within 50 K, better than guessing their median and 75% in order). So did an earlier version, whose cases guided its changes. It ran at its own doses, on flat faces, and is fitted to no case, but wasn't built blind to any. Growth counted, self-limited or not, at any temperature that the paper tried, unless one foreign solid stayed favoured. The figures are rev-vdW-DF2's. Its new cases are too few for a pass. Of 6 processes that grew the metal, it grew it in 3, but all of those are just old cases with one more dose. In 6 that grew an oxide or a nitride, it grew no metal, but nothing else either. For 7 precursors, its temperatures of decomposition were a mean 219 K from the published ones (42% of the absolute temperature; +162 K with its sign), or 120 K (23%; +40 K) if their carbon can become graphite, against 85 K for guessing their median. Many of the published ones are only upper bounds, and one is disputed. On the old cases, which are no test of the changes, it grew the metal in 19 of the 24 that did (RPBE in 4, and rev-vdW-DF2 in 2 if every adsorbate crowds every other), and wrongly in 3 of the 11 that didn't. It was off by 78 K (16%; +58 K) in 18 lowest reported temperatures of growth, against 47 K for guessing, and by 267 K (50%; +255 K) in 8 of decomposition, or 126 K (24%; +37 K) with graphite, against 86 K. Temperatures outside 50 to 650 °C count as those ends, and without graphite 9 of the 15 precursors didn't decompose below 650 °C. Most of the processes that grew the metal burn the ligands of Ru, Rh or Ir, and none confirms the model's growth from a chloride, or of a silicide or an aluminide.", "Against the tabulated enthalpies of 26 whole reactions of 12 precursors (halides, carbonyls and RuO₄), for each molecule of precursor, the mean absolute error was 1.57 eV (47% of the mean size) in rev-vdW-DF2, 1.59 (47%) in r²SCAN+rVV10, 1.94 (57%) in optB88-vdW and 1.76 (52%) in RPBE. Every one was too far uphill in every method, so the methods' spread doesn't show this error. VASP repeated three of them in all but RPBE, and was a further 0.05 to 0.36 eV uphill (2% to 13% of the error). In rev-vdW-DF2, 93 differences between them of over 0.3 eV (5.1 on average) were 15% off, and 95% had the right sign. So rev-vdW-DF2 missed our pass mark (0.5 eV and 15%). For 3 that burn two precursors' ligands, the mean absolute error was 5.53 eV (8.9% of the mean size) in rev-vdW-DF2, 4.46 (7.1%) in r²SCAN+rVV10, 5.67 (9.1%) in optB88-vdW and 4.88 (7.8%) in RPBE. So rev-vdW-DF2 missed our pass mark (the same).", "Against 15 barriers of small molecules on Ru, Rh, Ir and NiAl, derived from measurements (three are those of functionals that match molecular beams, one of them RPBE), the mean absolute error was 0.41 eV (46% of the mean size) in rev-vdW-DF2, 0.50 (55%) in r²SCAN+rVV10, 0.35 (39%) in optB88-vdW and 0.16 (18%) in RPBE. On average rev-vdW-DF2 put the 7 from the gas 0.56 eV (77%) too low, the 5 splittings on the surface 0.29 eV (31%) too low and the 3 recombinations 0.28 eV (22%) too high. In rev-vdW-DF2, 29 differences between them of over 0.2 eV (0.87 on average) were 58% off, and 86% had the right sign. So rev-vdW-DF2 missed our pass mark (0.2 eV and 25%, with differences under 50% off and 85% right in sign). RPBE met it. Trends between faces are barely tested. No measured case had a halogen, a precursor or a large ligand, or was on Mo or a silicide.", "Against 9 binding energies of H, O and small molecules on Ru, Rh and Ir, derived from measurements, the mean absolute error was 0.33 eV (29% of the mean size) in rev-vdW-DF2, 0.49 (43%) in r²SCAN+rVV10, 0.33 (29%) in optB88-vdW and 0.29 (25%) in RPBE. In rev-vdW-DF2, all of them were too strong. RPBE's error is mostly that of NH₃ and two alkanes, which it binds too weakly or not at all. In rev-vdW-DF2, 7 differences between them of over 0.2 eV (0.61 on average) were 25% off, and 100% had the right sign. So rev-vdW-DF2 missed our pass mark (0.2 eV and 25%, with differences under 50% off and 85% right in sign). Trends between faces are barely tested. No measured case had a halogen, a precursor or a large ligand, or was on Mo or a compound."], "this_network": {"fragments": 79, "steps": {"with a saddle": 114, "with no saddle on their lowest proposed path": 2, "with an estimated top": 5, "dropped, since a fragment of theirs falls apart by itself": 1}, "layers": 18}, "how_steps_are_given": "Each functional's list is the reaction energy and the barrier (electronic, in eV), and log10 of the rate constant per second at 200, 300 and 400 °C. All are for the bare face, and count from reactants that lie apart, so crowding changes them. A rate is the constant times each reactant's coverage, and a landing's is for one site at its dose's pressure. The bonds and the prefactor are rev-vdW-DF2's, and the prefactor goes with the electronic barrier at 300 °C. The lists of fastest steps rank only scissions, chosen transfers and desorption, and not additions or most other reverse steps, which may be faster.", "cycle": {"simulation": "rev-vdW-DF2's at 300 °C", "outcome": "self-limited growth, off the film's composition", "its last cycle's balance for each Ni atom, to two figures, without traces but with side reactions, which an endless supply of gas can make huge": "Ni(tmeda)Cl2(g) + 0.22 Si2Cl6(g) + 1.6 H2(g) → 0.023 Ni31Si12(s) + 0.14 Ni2Si(s) + tmeda(g) + 3.2 HCl(g)", "route": "One closed route along that cycle's net flows, for one unit of Ni31Si12. Others run beside it, so its net reaction needn't be the balance.", "net": {"reaction": "31 Ni(tmeda)Cl2(g) + 6 Si2Cl6(g) + 49 H2(g) → Ni31Si12(s) + 31 tmeda(g) + 98 HCl(g)", "electronic energy, and free energy at 200, 300 and 400 °C with each gas at 1 bar, in eV": {"rev-vdW-DF2": [25.35, -14.51, -22.14, -29.69], "r²SCAN+rVV10": [50.83, 10.98, 3.35, -4.2], "optB88-vdW": [34.99, -4.87, -12.49, -20.04], "RPBE": [14.07, -25.78, -33.41, -40.96]}, "agreement": "The functionals disagree on the sign at 300 °C, where they differ by up to 36.76 eV, or 206% of its mean size.", "by_other_methods": {"about": "Enthalpy at 298 K, partly from measurement. The gases and the solid's free atoms are in each method, in Gaussians, with rev-vdW-DF2's vibrations. The atoms condense by their elements' measured enthalpies of sublimation (CRC Handbook, 2000), and a compound forms from its elements in rev-vdW-DF2. It has no spin–orbit coupling, whose lowering of a heavy atom would put deposition further downhill. No rate or simulation uses it. Against the tabulated enthalpies of 12 reductions of gaseous halides and oxides by H₂, the mean absolute error was 0.46 eV (20% of the mean size) in ωB97M-V, 0.55 (23%) in ωB97M(2) and 0.35 (15%) in CCSD(T). So ωB97M-V missed our pass mark (0.5 eV and 15%). On the 26 reactions by which the slabs' methods were checked, the mean absolute error was 0.72 eV (21% of the mean size) in ωB97M-V, 0.85 (25%) in ωB97M(2) and 0.32 (9.4%) in CCSD(T). On the 3 that burn ligands, the mean absolute error was 1.68 eV (2.7% of the mean size) in ωB97M-V, 1.68 (2.7%) in ωB97M(2) and 0.32 (2.1%) in CCSD(T) (on the 1 that gave a value). No scored case had Rh or Ir. The double hybrid ωB97M(2) can break down on Ni and Co complexes: it gives 4.0 eV for Ni(CO)4 → Ni + 4 CO, over twice CCSD(T)'s 1.9. No scored case had Co.", "enthalpy_at_25_°C_eV": {"CCSD(T)": 49.36, "ωB97M-V": 41.13, "ωB97M(2)": 49.27}}}, "doses": [{"dose": "Ni(tmeda)Cl2", "sum": "31/2 Ni2Si(s) + 31 Ni(tmeda)Cl2(g) → Ni31Si12(s) + 41/2 NiCl2* + 21/2 NiCl* + 31 tmeda(g) + 7/2 SiCl3*", "steps": [{"step": "Ni(tmeda)Cl2(g) → Ni(tmeda)Cl2*", "times": "31", "rev-vdW-DF2": [-2.21, 0.0, 3.7, 3.7, 3.6], "r²SCAN+rVV10": [-2.18, 0.0, 3.7, 3.7, 3.6], "optB88-vdW": [-2.35, 0.0, 3.7, 3.7, 3.6], "RPBE": [-0.49, 0.0, 3.7, 3.6, 3.1]}, {"step": "Ni(tmeda)Cl2* → Ni(tmeda)Cl* + Cl*", "times": "31", "note": "In DFT further bonds parted beyond its top.", "rev-vdW-DF2": [-2.36, 0.11, 11.5, 11.6, 11.8], "r²SCAN+rVV10": [-2.27, 0.17, 10.8, 11.1, 11.3], "optB88-vdW": [-2.18, 0.11, 11.5, 11.7, 11.8], "RPBE": [-2.04, 0.06, 12.0, 12.1, 12.2], "bonds_at_the_saddle": "Ni–Cl 3.20 Å", "log10_prefactor": 12.6}, {"step": "Ni(tmeda)Cl* → NiCl* + tmeda*", "times": "31", "rev-vdW-DF2": [0.03, 0.74, 6.4, 7.7, 8.6], "r²SCAN+rVV10": [0.12, 0.94, 4.3, 5.9, 7.1], "optB88-vdW": [0.06, 0.7, 6.8, 8.1, 8.9], "RPBE": [0.07, 0.49, 9.1, 9.9, 10.5], "bonds_at_the_saddle": "Ni–N 3.28 Å", "log10_prefactor": 14.2}, {"step": "tmeda* → tmeda(g)", "times": "31", "rev-vdW-DF2": [1.73, 1.73, 2.2, 5.1, 7.2], "r²SCAN+rVV10": [1.97, 1.97, -0.4, 2.9, 5.3], "optB88-vdW": [1.78, 1.78, 1.6, 4.6, 6.7], "RPBE": [-0.08, 0.0, 13.0, 13.1, 13.1], "log10_prefactor": 20.3}, {"step": "31/7 Ni2Si(s) → 2/7 Ni31Si12(s) + Si*", "times": "7/2", "reaction_energy_eV": {"rev-vdW-DF2": 0.77, "r²SCAN+rVV10": 0.72, "optB88-vdW": 0.7}}, {"step": "NiCl* + Cl* → NiCl2*, with no saddle by assumption", "times": "41/2", "note": "Many starts of NiCl2* fell apart as they relaxed on the learned potential PET-MAD, so the simulation lets it split and rejoin with no saddle, beside any path that has one. DFT didn't test that.", "reaction_energy_eV": {"rev-vdW-DF2": 0.75, "r²SCAN+rVV10": 0.78, "optB88-vdW": 0.76, "RPBE": 0.87}}, {"step": "Cl* + Si* → SiCl*", "times": "7/2", "rev-vdW-DF2": [0.37, 1.02, 1.4, 3.3, 4.6], "r²SCAN+rVV10": [0.43, 1.06, 1.0, 3.0, 4.3], "optB88-vdW": [0.37, 1.09, 0.7, 2.7, 4.1], "RPBE": [0.32, 1.08, 0.8, 2.8, 4.2], "bonds_at_the_saddle": "Si–Cl 2.78 Å", "log10_prefactor": 12.3}, {"step": "SiCl* + Cl* → SiCl2*", "times": "7/2", "rev-vdW-DF2": [0.84, 1.19, -0.3, 1.9, 3.4], "r²SCAN+rVV10": [1.06, 1.4, -2.5, 0.1, 1.9], "optB88-vdW": [0.74, 1.2, -0.4, 1.8, 3.4], "RPBE": [0.78, 1.32, -1.7, 0.7, 2.4], "bonds_at_the_saddle": "Cl–Si 2.42 Å", "log10_prefactor": 12.3}, {"step": "SiCl2* + Cl* → SiCl3*", "times": "7/2", "rev-vdW-DF2": [0.62, 0.77, 4.4, 5.8, 6.8], "r²SCAN+rVV10": [0.7, 0.87, 3.4, 5.0, 6.1], "optB88-vdW": [0.57, 0.78, 4.3, 5.7, 6.7], "RPBE": [0.58, 0.89, 3.2, 4.8, 6.0], "bonds_at_the_saddle": "Si–Cl 2.98 Å", "log10_prefactor": 12.6}]}, {"dose": "Si2Cl6", "sum": "6 Si2Cl6(g) → 12 SiCl3*", "steps": [{"step": "Si2Cl6(g) → Si2Cl6*", "times": "6", "rev-vdW-DF2": [-0.54, 0.0, 4.7, 4.7, 4.6], "r²SCAN+rVV10": [-0.58, 0.0, 4.7, 4.7, 4.6], "optB88-vdW": [0.0, 4.7, 4.7, 4.6], "RPBE": [0.39, 0.39, -4.1, -3.1, -2.4]}, {"step": "Si2Cl6* → 2 SiCl3*", "times": "6", "note": "Its top isn't a converged saddle, but is held where a learned potential's was.", "rev-vdW-DF2": [-1.79, 4.9, 6.2, 7.1], "r²SCAN+rVV10": [-1.95, 0.75, 4.4, 5.8, 6.8], "optB88-vdW": [-1.75, 0.76, 4.3, 5.8, 6.8], "RPBE": [-1.47, 1.16, 0.2, 2.3, 3.8], "log10_prefactor": 12.5}]}, {"dose": "H2", "sum": "41/2 NiCl2* + 21/2 NiCl* + 31/2 SiCl3* + 49 H2(g) → 31/2 Ni2Si(s) + 98 HCl(g)", "steps": [{"step": "SiCl3* → SiCl2* + Cl*", "times": "31/2", "rev-vdW-DF2": [-0.62, 0.15, 11.2, 11.5, 11.7], "r²SCAN+rVV10": [-0.7, 0.17, 11.0, 11.3, 11.5], "optB88-vdW": [-0.57, 0.21, 10.6, 10.9, 11.2], "RPBE": [-0.58, 0.31, 9.5, 10.1, 10.5], "bonds_at_the_saddle": "Si–Cl 2.98 Å", "log10_prefactor": 12.8}, {"step": "SiCl2* → SiCl* + Cl*", "times": "31/2", "rev-vdW-DF2": [-0.84, 0.35, 8.6, 9.2, 9.7], "r²SCAN+rVV10": [-1.06, 0.34, 8.7, 9.3, 9.8], "optB88-vdW": [-0.74, 0.46, 7.4, 8.3, 8.9], "RPBE": [-0.78, 0.54, 6.5, 7.6, 8.2], "bonds_at_the_saddle": "Cl–Si 2.42 Å", "log10_prefactor": 12.3}, {"step": "H2(g) → H2*", "times": "49", "rev-vdW-DF2": [-0.07, 0.0, 5.8, 5.7, 5.7], "r²SCAN+rVV10": [-0.06, 0.0, 5.8, 5.7, 5.7], "optB88-vdW": [-0.08, 0.0, 5.8, 5.7, 5.7], "RPBE": [0.02, 0.02, 5.8, 5.7, 5.7]}, {"step": "SiCl* → Cl* + Si*", "times": "31/2", "rev-vdW-DF2": [-0.37, 0.65, 5.4, 6.6, 7.4], "r²SCAN+rVV10": [-0.43, 0.63, 5.6, 6.8, 7.6], "optB88-vdW": [-0.37, 0.72, 4.6, 5.9, 6.9], "RPBE": [-0.32, 0.76, 4.2, 5.6, 6.6], "bonds_at_the_saddle": "Si–Cl 2.78 Å", "log10_prefactor": 12.3}, {"step": "H2* → 2 H*", "times": "49", "rev-vdW-DF2": [-1.15, 0.18, 7.8, 8.0, 8.2], "r²SCAN+rVV10": [-1.43, 0.09, 8.8, 8.9, 8.9], "optB88-vdW": [-1.15, 0.25, 7.1, 7.5, 7.7], "RPBE": [-1.08, 0.28, 6.8, 7.2, 7.5], "bonds_at_the_saddle": "H–H 0.88 Å", "log10_prefactor": 9.6}, {"step": "NiCl2* + H* → NiCl* + HCl*", "times": "98", "note": "Its top is the highest of several saddles.", "rev-vdW-DF2": [1.14, 1.18, 1.5, 3.6, 5.0], "r²SCAN+rVV10": [1.37, 1.37, -0.5, 1.9, 3.6], "optB88-vdW": [1.16, 1.21, 1.2, 3.3, 4.8], "RPBE": [0.94, 1.08, 2.6, 4.4, 5.8], "bonds_at_the_saddle": "Ni–Cl 2.37 Å, Cl–H 1.49 Å", "log10_prefactor": 14.0}, {"step": "NiCl* → Ni* + Cl*", "times": "31", "rev-vdW-DF2": [-0.16, 5.0, 6.3, 7.2], "r²SCAN+rVV10": [-0.16, 0.83, 3.7, 5.3, 6.3], "optB88-vdW": [-0.19, 0.61, 6.0, 7.2, 8.0], "RPBE": [-0.22, 0.57, 6.5, 7.5, 8.3], "bonds_at_the_saddle": "Ni–Cl 3.47 Å", "log10_prefactor": 12.6}, {"step": "NiCl* + Cl* → NiCl2*, with no saddle by assumption", "times": "155/2", "values": "as above"}, {"step": "HCl* → HCl(g)", "times": "98", "rev-vdW-DF2": [0.28, 0.28, 11.5, 11.9, 12.1], "r²SCAN+rVV10": [0.29, 0.29, 11.3, 11.7, 12.0], "optB88-vdW": [0.31, 0.31, 11.2, 11.6, 11.9], "RPBE": [-0.04, 0.0, 13.0, 13.1, 13.1], "log10_prefactor": 14.3}, {"step": "Ni* → Ni(s)", "times": "31", "reaction_energy_eV": {"rev-vdW-DF2": 0.51, "r²SCAN+rVV10": 0.51, "optB88-vdW": 0.49, "RPBE": 0.59}}, {"step": "Ni(s) + Si* → NiSi(s)", "times": "31", "reaction_energy_eV": {"rev-vdW-DF2": -0.52, "r²SCAN+rVV10": -0.36, "optB88-vdW": -0.51}}, {"step": "31/19 NiSi(s) → 1/19 Ni31Si12(s) + Si*", "times": "19", "reaction_energy_eV": {"rev-vdW-DF2": 0.06, "r²SCAN+rVV10": -0.1, "optB88-vdW": 0.1, "RPBE": 0.0}}, {"step": "2/7 Ni31Si12(s) + Si* → 31/7 Ni2Si(s)", "times": "7/2", "reaction_energy_eV": {"rev-vdW-DF2": -0.77, "r²SCAN+rVV10": -0.72, "optB88-vdW": -0.7}}]}]}, "competing_reactions": {"fastest_steps_of_each_reactant_and_ligand": {"Ni(tmeda)Cl2*": [{"step": "Ni(tmeda)Cl2* → Ni(tmeda)Cl* + Cl*", "values": "as above"}, {"step": "Ni(tmeda)Cl2* → NiCl2* + tmeda*", "note": "Its top isn't a converged saddle, but is held where a learned potential's was.", "rev-vdW-DF2": [-1.59, 0.33, 8.6, 9.2, 9.6], "r²SCAN+rVV10": [-1.36, 0.39, 7.9, 8.7, 9.2], "optB88-vdW": [-1.35, 0.34, 8.5, 9.1, 9.6], "RPBE": [-1.09, 0.39, 8.0, 8.7, 9.2], "log10_prefactor": 12.1}, {"step": "Ni(tmeda)Cl2* + SiCl3* → Ni(tmeda)Cl* + SiCl4*", "note": "Its top isn't a converged saddle, but is held where a learned potential's was.", "rev-vdW-DF2": [-0.82, 6.9, 7.7, 8.3], "r²SCAN+rVV10": [-0.6, 0.59, 5.4, 6.5, 7.2], "optB88-vdW": [-0.65, 0.5, 6.4, 7.3, 7.9], "RPBE": [-0.76, 0.85, 2.7, 4.2, 5.3], "log10_prefactor": 11.7}, {"step": "Ni(tmeda)Cl2* → Ni(tmeda)Cl2(g)", "rev-vdW-DF2": [2.21, 2.21, -5.9, -1.9, 0.8], "r²SCAN+rVV10": [2.18, 2.18, -5.5, -1.7, 1.0], "optB88-vdW": [2.35, 2.35, -7.4, -3.2, -0.3], "RPBE": [0.49, 0.49, 12.4, 13.1, 13.1], "log10_prefactor": 17.5}], "Si2Cl6*": [{"step": "Si2Cl6* → Si2Cl6(g)", "rev-vdW-DF2": [0.54, 0.54, 11.8, 12.6, 13.1], "r²SCAN+rVV10": [0.58, 0.58, 11.5, 12.3, 12.9], "optB88-vdW": [10.1, 11.2, 11.9], "RPBE": [-0.39, 0.0, 13.0, 13.1, 13.1], "log10_prefactor": 17.4}, {"step": "Si2Cl6* → SiCl2SiCl3* + Cl*", "rev-vdW-DF2": [-1.6, 0.41, 8.0, 8.8, 9.3], "r²SCAN+rVV10": [-1.75, 0.53, 6.8, 7.8, 8.5], "optB88-vdW": [-1.59, 7.7, 8.5, 9.1], "RPBE": [-1.28, 0.88, 3.1, 4.7, 5.9], "bonds_at_the_saddle": "Cl–Si 2.18 Å", "log10_prefactor": 12.4}, {"step": "Si2Cl6* → 2 SiCl3*", "values": "as above"}], "H2*": [{"step": "H2* → H2(g)", "rev-vdW-DF2": [0.07, 0.07, 10.9, 10.9, 10.8], "r²SCAN+rVV10": [0.06, 0.06, 11.0, 11.0, 10.9], "optB88-vdW": [0.08, 0.08, 10.7, 10.7, 10.7], "RPBE": [-0.02, 0.0, 11.8, 11.6, 11.4], "log10_prefactor": 11.5}, {"step": "H2* → 2 H*", "values": "as above"}, {"step": "H2* + Cl* → HCl* + H*", "rev-vdW-DF2": [0.74, 1.21, -3.5, -1.4, 0.1], "r²SCAN+rVV10": [0.73, 1.2, -3.4, -1.3, 0.1], "optB88-vdW": [0.78, 1.28, -4.3, -2.0, -0.5], "RPBE": [0.74, 1.31, -4.6, -2.3, -0.7], "bonds_at_the_saddle": "H–H 0.96 Å, H–Cl 1.62 Å", "log10_prefactor": 9.2}], "tmeda*": [{"step": "tmeda* → tmeda(g)", "values": "as above"}, {"step": "tmeda* → CH3N(CH2)CH2CH2N(CH3)CH3* + H*", "rev-vdW-DF2": [-0.37, 1.48, 0.1, 2.6, 4.3], "r²SCAN+rVV10": [-0.5, 1.58, -0.9, 1.7, 3.6], "optB88-vdW": [-0.36, 1.47, 0.2, 2.6, 4.4], "RPBE": [-0.24, 1.22, 2.8, 4.8, 6.2], "bonds_at_the_saddle": "C–H 1.91 Å", "log10_prefactor": 15.6}]}, "the_precursor_alone": {"about": "One dose and purge of the precursor on the clean face at 400 °C, in rev-vdW-DF2's simulation.", "gases_given_off_less_taken_up_per_nm2": {"Ni(tmeda)Cl2(g)": -9.5, "tmeda(g)": 9.5, "SiCl4(g)": 2.7, "SiCl2(g)": 0.98, "HCl(g)": 0.12, "CH3N(CH3)CH2CH2NCH2(g)": 0.032}, "left_on_each_nm2": {"NiCl*": 4.0, "Ni*": 3.7, "NiCl2*": 0.43, "SiCl3*": 0.31, "Cl*": 0.18}, "one_of_its_routes": "1/5 NiSi(s) + Ni(tmeda)Cl2(g) → 6/5 NiCl* + tmeda(g) + 1/5 SiCl4(g)", "steps": [{"step": "Ni(tmeda)Cl2(g) → Ni(tmeda)Cl2*", "values": "as above"}, {"step": "Ni(tmeda)Cl2* → Ni(tmeda)Cl* + Cl*", "values": "as above"}, {"step": "Ni(tmeda)Cl* → NiCl* + tmeda*", "values": "as above"}, {"step": "tmeda* → tmeda(g)", "values": "as above"}, {"step": "31/19 NiSi(s) → 1/19 Ni31Si12(s) + Si*", "times": "0.1226", "values": "as above"}, {"step": "0.02 Ni31Si12(s) + Si* → 0.62 NiSi2(s)", "times": "0.3226", "reaction_energy_eV": {"rev-vdW-DF2": 0.27, "r²SCAN+rVV10": 0.35, "optB88-vdW": 0.23, "RPBE": 0.29}}, {"step": "1/2 NiSi2(s) → 1/2 Ni(s) + Si*", "times": "2/5", "reaction_energy_eV": {"rev-vdW-DF2": 0.02, "r²SCAN+rVV10": -0.07, "optB88-vdW": 0.04, "RPBE": 0.0}}, {"step": "Ni(s) → Ni*", "times": "1/5", "reaction_energy_eV": {"rev-vdW-DF2": -0.51, "r²SCAN+rVV10": -0.51, "optB88-vdW": -0.49, "RPBE": -0.59}}, {"step": "Ni* + Cl* → NiCl*", "times": "1/5", "rev-vdW-DF2": [0.16, 0.87, 3.3, 4.9, 6.0], "r²SCAN+rVV10": [0.16, 1.0, 2.0, 3.8, 5.1], "optB88-vdW": [0.19, 0.81, 4.0, 5.5, 6.5], "RPBE": [0.22, 0.79, 4.1, 5.6, 6.6], "bonds_at_the_saddle": "Ni–Cl 3.47 Å", "log10_prefactor": 12.6}, {"step": "Cl* + Si* → SiCl*", "times": "1/5", "values": "as above"}, {"step": "SiCl* + Cl* → SiCl2*", "times": "1/5", "values": "as above"}, {"step": "SiCl2* + Cl* → SiCl3*", "times": "1/5", "values": "as above"}, {"step": "SiCl3* + Cl* → SiCl4*", "times": "1/5", "rev-vdW-DF2": [1.53, 2.05, -9.3, -5.5, -2.8], "r²SCAN+rVV10": [1.67, 2.28, -11.7, -7.5, -4.5], "optB88-vdW": [1.53, 2.07, -9.5, -5.7, -3.0], "RPBE": [1.28, 2.09, -9.7, -5.8, -3.1], "bonds_at_the_saddle": "Si–Cl 2.13 Å", "log10_prefactor": 12.5}, {"step": "SiCl4* → SiCl4(g)", "times": "1/5", "rev-vdW-DF2": [0.41, 0.41, 12.0, 12.5, 12.9], "r²SCAN+rVV10": [0.44, 0.44, 11.7, 12.3, 12.7], "optB88-vdW": [0.52, 0.52, 10.8, 11.5, 12.0], "RPBE": [-0.24, 0.0, 13.0, 13.1, 13.1], "log10_prefactor": 16.1}]}, "by_thermodynamics": {"about": "Each reactant's most favourable overall reaction by itself or with the film, whatever its rate, among the calculated solids and this network's gases, by rev-vdW-DF2's free energy at 300 °C.", "Ni(tmeda)Cl2": {"reaction": "17 NiSi(s) + Ni(tmeda)Cl2(g) → 9 Ni2Si(s) + 1/2 Si3N4(s) + 6 SiC(s) + 1/2 SiCl4(g) + 8 H2(g)", "electronic energy, and free energy at 200, 300 and 400 °C with each gas at 1 bar, in eV": {"rev-vdW-DF2": [-3.91, -9.86, -10.74, -11.61], "r²SCAN+rVV10": [-4.2, -10.15, -11.03, -11.9], "optB88-vdW": [-4.58, -10.54, -11.42, -12.29], "RPBE": [-2.18, -8.14, -9.02, -9.89]}, "agreement": "The functionals agree on the sign at 300 °C, where they differ by up to 2.40 eV, or 23% of its mean size."}, "Si2Cl6": {"reaction": "1/2 NiSi(s) + Si2Cl6(g) → 1/2 NiSi2(s) + 3/2 SiCl4(g)", "electronic energy, and free energy at 200, 300 and 400 °C with each gas at 1 bar, in eV": {"rev-vdW-DF2": [-0.1, -0.37, -0.42, -0.46], "r²SCAN+rVV10": [-0.21, -0.48, -0.53, -0.57], "optB88-vdW": [-0.01, -0.28, -0.33, -0.38], "RPBE": [-0.12, -0.39, -0.44, -0.49]}, "agreement": "The functionals agree on the sign at 300 °C, where they differ by up to 0.20 eV, or 47% of its mean size."}, "H2": "none"}, "decomposition_in_the_gas": {"method": "Single points in Gaussian bases in our DFT code, on PBE0-D3(BJ) structures, for the single steps that a search with the learned potential OrbMol-v2 found likeliest. Saddles have transition-state theory's rates, and bonds that break without one a ceiling, from rejoining at every collision. The rates are for 10 Pa of the vapour in 100 Pa of N2, and are forward ones alone, so less is lost where the products rejoin. Surfaces, chains and routes of several steps aren't counted, and can be far faster. Against 5 measured rates of silanes' and aluminium alkyls' eliminations at high pressure, the rates were off by a mean factor of 18.1 in ωB97M-V, 19.8 in PBE0-D3(BJ) and 86.0 in r²SCAN-D4. As free-energy barriers, in ωB97M-V, 8 differences between them of over 0.2 eV (0.68 on average) were 29% off, and 100% had the right sign. So ωB97M-V missed our pass mark (tenfold, with differences under 50% off and 85% right in sign). No transition metal's rate was checked, nor the slowing at low pressure. These rates aren't in the simulation.", "Ni(tmeda)Cl2": {"fastest_at_400_°C": "Ni(tmeda)Cl2 → NiCl2 + tmeda", "doubts": ["Some of these results are doubtful; see the notes after them."], "log10 of a ceiling on the calculated channels' forward rate per second at 200, 300 and 400 °C": {"ωB97M-V": [-6.5, -2.2, 0.9], "PBE0-D3(BJ)": [-5.7, -1.5, 1.4], "r²SCAN-D4": [-5.7, -1.4, 1.5], "ωB97M(2)": [-7.6, -3.0, 0.1], "CCSD(T)": [-9.4, -4.5, -1.1]}, "notes_on_the_results": {"doubts": ["ωB97M-V's energy of Ni(tmeda)Cl2 → NiCl2 + tmeda is 26 kJ/mol below CCSD(T)'s 269 (both electronic), so the main value is unsure."]}}, "Si2Cl6": {"fastest_at_400_°C": "Si2Cl6 → SiCl4 + SiCl2", "log10 of the calculated channels' forward rate per second at 200, 300 and 400 °C": {"ωB97M-V": [-7.2, -3.5, -1.0], "PBE0-D3(BJ)": [-7.7, -3.9, -1.3], "r²SCAN-D4": [-7.7, -4.0, -1.3], "ωB97M(2)": [-8.3, -4.4, -1.7], "CCSD(T)": [-8.8, -4.8, -2.1]}}, "H2": {"fastest_at_400_°C": "H2 → 2 H", "log10 of a ceiling on the calculated channels' forward rate per second at 200, 300 and 400 °C": {"ωB97M-V": [-39.8, -31.6, -25.8], "PBE0-D3(BJ)": [-38.0, -30.1, -24.5], "r²SCAN-D4": [-39.4, -31.3, -25.6], "ωB97M(2)": [-39.8, -31.6, -25.8], "CCSD(T)": [-40.2, -31.9, -26.1]}}}}, "simulated_growth": {"about": "Simulated every 25 °C. Growth is the metal's atoms a nm² in the last cycle, and counts from 0.15. It's unlimited, as in chemical vapour deposition, if it's over 30 or if a dose of the precursor by itself still deposits over a quarter as much after 200 to 1,900 s of it, on the shared steps, which lack any traps or routes that this cycle's add. That deposit may then still be changing, by tenfold or more. What one reactant deposits otherwise is named at about that share, and etching is a net loss of the metal. Such rates assume an endless supply of gas. Self-limited growth needn't be saturated, since the cycle may clear the residues that stop a reactant by itself. A window is where growth is self-limited, the metal's share of the deposit is within 9 at.% of the film's, the precursor doesn't go on depositing with its residues, and no foreign solid is named. One is named only if it's favoured at the end of every dose (in unlimited growth, of the precursor's), among the elements and the incomplete set of compounds, nearly all binary, that were calculated. The face also has to hold over one atom a nm² of each of its foreign elements, even if only in whole ligands, so a solid may be favoured within a window too. Of several, the one that gains most for each of its atoms is named, though another may be more stable. Wherever growth passed those tests as self-limited, up to five cycles were also run with the precursor's dose 100 times as long, and likewise with that of any co-reactant with Al or Zn. The precursor's part of a deposit is its metal, and that co-reactant's is all the rest. Unless that part was then under 4.5 atoms a nm², or under 7.5 times the usual growth, whole runs followed with the dose 10 and 100 times as long, and one that swings gives its mean. A rise from one length to the next is steep if each usual dose's length adds over 0.15 atoms a nm², and over a quarter of the usual growth. Growth doesn't count as self-limited where that part passes 45 atoms a nm² (80 for the precursor on a metal, with a co-reactant of Si or B, or with one of Al or Zn where the precursor alone deposits under 0.15) with or after a steep rise, even if it then levels off. Where the hundredfold dose gave under 45, but over 13.5 and over 22.5 times the usual growth, a dose 1,000 times as long was run too, which counts only if its own rise is steep. All those runs start from the clean face, which a longer dose can poison sooner, so a rise can be missed. The amounts are given up to 400 °C, and not for the further runs. All four functionals put every checked deposition from a halide, a carbonyl or RuO4 too far uphill, by about half of its enthalpy's mean size, so a lack of growth, or etching, may be false even where they agree.", "doubt": "Any metal from the precursor by itself grows at this compound face's rates, though it would soon cover the face, so such growth may be false. The precursor's carbon has no sink in the model's main runs, so any that stays shuts the face, and limits the growth by assumption. A lack of deposition by the precursor alone, or a window's upper end, is therefore no sign that it's stable. In the other limit, if its carbon can also become graphite with no barrier, which may be too easy, the precursor alone first goes on depositing at 650 °C in rev-vdW-DF2. Only bare C atoms and chains become graphite, so any other fragments can jam the face, and delay that by over 100 K. Each functional takes free Ni(tmeda)Cl2 at its own lowest spin, with 0 unpaired electrons in rev-vdW-DF2, but 2 in r²SCAN+rVV10 and 2 in RPBE. On the face they all began from rev-vdW-DF2's spin, so one that favours another may bind it too weakly, by up to several tenths of an eV. In rev-vdW-DF2 at 200 to 225 °C a dose converts or removes nearly all of the main solid in the one layer within reach, so with a deeper reach it might go on.", "rev-vdW-DF2": {"outcomes": {"50 to 150 °C": "no growth of NiSi", "175 °C": "self-limited growth, off the film's composition", "200 to 225 °C": "self-limited growth, off the film's composition; a dose converts or removes nearly all of the main solid within reach, so the amounts may depend on that assumed depth", "250 to 525 °C": "self-limited growth, off the film's composition", "550 °C": "etching", "575 to 625 °C": "etching; a dose converts or removes nearly all of the main solid within reach, so the amounts may depend on that assumed depth", "650 °C": "etching; a dose converts or removes nearly all of the main solid within reach, so the amounts may depend on that assumed depth; the precursor by itself deposits more if its residues can form Ni3C (which is unstable to its elements at 300 °C, and so stands for an impure film)"}, "°C": [100, 150, 200, 250, 300, 350, 400], "Ni in a cycle": [0.013, 0.096, 1.2, 1.0, 1.2, 1.2, 1.1], "Si in a cycle": [0, 0.016, 0.53, 0.52, 0.48, 0.43], "Ni from the precursor alone, with no sink for its carbon": [0, 0, 0, -0.015, 0, -0.0095, 0], "Ni from the precursor alone, if its residues can form solids, and its carbon graphite, with no barrier": [0, 0, 0, -0.015, 0, -0.0094, 0], "still_changing_in_the_last_cycle": "125 °C", "earlier_cycles_that_did_grow_where_the_last_doesn't,_if_ten_or_more": {"125 °C": 10, "150 °C": 18}, "C left in broken ligands by its first dose": [0, 0, 0, 0, 0, 0.014, 0.028], "at_150_°C_where_the_cycles_give_no_growth": {"left_on_each_nm2": {"Ni*": 7.8, "NiCl*": 4.7, "H*": 2.5, "SiCl3*": 1.5}, "most_limiting_step": "NiCl2* + H* → NiCl* + HCl*, in the dose and purge of H2. Its barrier on the bare face is 1.18 eV. Made ten times faster both ways, it raises the growth a few cycles later from 0.096 to 0.34, the most of 8 tried that pile up no residue. Over the last 20 of 200 more cycles the mean growth is 0.34 with that haste, and 0.094 without."}}, "r²SCAN+rVV10": {"outcomes": {"50 to 200 °C": "no growth of NiSi", "225 to 600 °C": "self-limited growth, off the film's composition", "625 °C": "no growth of NiSi", "650 °C": "etching"}, "°C": [100, 150, 200, 250, 300, 350, 400], "Ni in a cycle": [0, 0.0081, 0.092, 0.47, 0.73, 0.91, 1.1], "Si in a cycle": [0, 0, 0.044, 0.23, 0.36, 0.51], "Ni from the precursor alone, with no sink for its carbon": [0, 0, 0, 0, 0, 0, 0], "Ni from the precursor alone, if its residues can form solids, and its carbon graphite, with no barrier": [0, 0, 0, 0, 0, 0, 0], "C left in broken ligands by its first dose": [0, 0, 0, 0, 0, 0, 0.015], "at_200_°C_where_the_cycles_give_no_growth": {"left_on_each_nm2": {"NiCl*": 4.3, "Ni*": 2.7, "H*": 2.6, "SiCl*": 0.68}, "most_limiting_step": "NiCl2* + H* → NiCl* + HCl*, in the dose and purge of H2. Its barrier on the bare face is 1.37 eV. Made ten times faster both ways, it raises the growth a few cycles later from 0.092 to 0.33, the most of 7 tried that pile up no residue. Over the last 20 of 200 more cycles the mean growth is 0.33 with that haste, and 0.092 without."}}, "optB88-vdW": {"outcomes": {"50 to 150 °C": "no growth of NiSi", "175 to 200 °C": "self-limited growth, off the film's composition", "225 to 325 °C": "self-limited growth, off the film's composition; a dose converts or removes nearly all of the main solid within reach, so the amounts may depend on that assumed depth", "350 to 500 °C": "self-limited growth, off the film's composition", "525 °C": "etching", "550 to 575 °C": "etching; a dose converts or removes nearly all of the main solid within reach, so the amounts may depend on that assumed depth", "600 to 650 °C": "etching; a dose converts or removes nearly all of the main solid within reach, so the amounts may depend on that assumed depth; the precursor by itself deposits more if its residues can form Ni3C (which is unstable to its elements at 300 °C, and so stands for an impure film)"}, "°C": [100, 150, 200, 250, 300, 350, 400], "Ni in a cycle": [0, 0.056, 0.75, 1.9, 1.9, 1.9, 1.7], "Si in a cycle": [0, 0, 0.29, 0.94, 0.9, 0.81, 0.66], "Ni from the precursor alone, with no sink for its carbon": [0, 0, 0, -0.024, -0.0092, 0, 0.022], "Ni from the precursor alone, if its residues can form solids, and its carbon graphite, with no barrier": [0, 0, 0, -0.024, -0.0092, 0, 0.022], "earlier_cycles_that_did_grow_where_the_last_doesn't,_if_ten_or_more": {"125 °C": 12}, "C left in broken ligands by its first dose": [0, 0, 0, 0, 0.0093, 0.03, 0.059], "at_150_°C_where_the_cycles_give_no_growth": {"left_on_each_nm2": {"Ni*": 6.9, "NiCl*": 4.7, "SiCl3*": 3.2, "H*": 2.6}, "most_limiting_step": "NiCl2* + H* → NiCl* + HCl*, in the dose and purge of Ni(tmeda)Cl2. Its barrier on the bare face is 1.21 eV. Made ten times faster both ways, it raises the growth a few cycles later from 0.056 to 0.12, the most of 8 tried that pile up no residue. Over the last 20 of 200 more cycles the mean growth is 0.12 with that haste, and 0.056 without."}}, "RPBE": {"outcomes": {"50 to 425 °C": "no growth of NiSi", "450 to 650 °C": "self-limited growth, off the film's composition"}, "°C": [100, 150, 200, 250, 300, 350, 400], "Ni in a cycle": [0, 0, 0.0053, 0.008, 0, 0, 0.04], "Si in a cycle": [0, 0, 0, 0, 0, 0, 0], "Ni from the precursor alone, with no sink for its carbon": [0, 0, 0, 0, 0, -0.006, 0], "Ni from the precursor alone, if its residues can form solids, and its carbon graphite, with no barrier": [0, 0, 0, 0, 0, -0.0059, 0], "earlier_cycles_that_did_grow_where_the_last_doesn't,_if_ten_or_more": {"75 °C": 10}, "C left in broken ligands by its first dose": [0, 0, 0.006, 0, 0.0068, 0.013, 0.023], "at_400_°C_where_the_cycles_give_no_growth": {"left_on_each_nm2": {"Ni*": 7.8, "NiCl*": 4.6}, "most_limiting_step": "NiCl* + H* → Ni* + HCl*, in the dose and purge of H2. Its barrier on the bare face is 2.14 eV. Made ten times faster both ways, it raises the growth a few cycles later from 0.04 to 0.17, the most of 16 tried that pile up no residue. Over the last 20 of 200 more cycles the mean growth is 0.17 with that haste, and 0.04 without. It makes a bare adatom, which real growth may not need."}}, "rev-vdW-DF2, if every adsorbate crowds every other": {"50 to 500 °C": "no growth of NiSi", "525 to 600 °C": "self-limited growth, off the film's composition", "625 to 650 °C": "self-limited growth, off the film's composition; the precursor by itself deposits more if its residues can form Ni3C (which is unstable to its elements at 300 °C, and so stands for an impure film)"}, "rev-vdW-DF2, if a metal atom can join or leave the film with one halogen, as at a kink": {"50 to 150 °C": "no growth of NiSi", "175 °C": "self-limited growth, off the film's composition", "200 to 225 °C": "self-limited growth, off the film's composition; a dose converts or removes nearly all of the main solid within reach, so the amounts may depend on that assumed depth", "250 to 525 °C": "self-limited growth, off the film's composition", "550 °C": "etching", "575 to 625 °C": "etching; a dose converts or removes nearly all of the main solid within reach, so the amounts may depend on that assumed depth", "650 °C": "etching; a dose converts or removes nearly all of the main solid within reach, so the amounts may depend on that assumed depth; the precursor by itself deposits more if its residues can form Ni3C (which is unstable to its elements at 300 °C, and so stands for an impure film)"}}, "one_simulated_cycle": {"about": "Cycle 69 of rev-vdW-DF2's simulation at 300 °C, on each nm². Only the largest amounts are given.", "doses": [{"dose": "Ni(tmeda)Cl2", "gases_given_off_less_taken_up": {"Ni(tmeda)Cl2(g)": -1.2, "tmeda(g)": 1.2, "HCl(g)": 0.017, "SiCl4(g)": 0.0063}, "left_after_its_purge": {"Ni*": 4.6, "NiCl*": 3.8, "NiCl2*": 0.69, "SiCl3*": 0.6, "Cl*": 0.069}, "change_in_solids": {"Ni2Si(s)": -1.4, "Ni3Si(s)": 0.44, "Ni31Si12(s)": 0.029}}, {"dose": "Si2Cl6", "gases_given_off_less_taken_up": {"Si2Cl6(g)": -0.28, "SiCl4(g)": 0.027}, "left_after_its_purge": {"Ni*": 4.5, "NiCl*": 3.6, "SiCl3*": 1.1, "NiCl2*": 0.87, "Cl*": 0.079}, "change_in_solids": {"Ni3Si(s)": -0.041}}, {"dose": "H2", "gases_given_off_less_taken_up": {"HCl(g)": 4.0, "H2(g)": -2.0}, "left_after_its_purge": {"NiCl*": 4.6, "Ni*": 2.7, "Cl*": 0.056}, "change_in_solids": {"Ni2Si(s)": 1.6, "Ni3Si(s)": -0.39}}]}, "simulated_window_up_to_400_°C": {"rev-vdW-DF2": "none", "r²SCAN+rVV10": "none", "optB88-vdW": "none", "RPBE": "none", "agreement": "No functional has one.", "rev-vdW-DF2, if every adsorbate crowds every other": "none", "rev-vdW-DF2, if a metal atom can join or leave the film with one halogen, as at a kink": "none", "self-limited growth, without the window's other conditions": {"rev-vdW-DF2": "175 to 400 °C", "r²SCAN+rVV10": "225 to 400 °C", "optB88-vdW": "175 to 400 °C", "RPBE": "none"}}}